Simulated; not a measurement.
{"formula": "NaLiScF5", "space_group": "C2/c", "property": "orbital make-up of the electronic states", "method": {"name": "r²SCAN, with Löwdin's projections of the states", "program": "our DFT code", "known_error": "In our tests on 61 crystals, our DFT code and VASP agreed within 0.05 eV on a centre and 1 point on a share nine times in ten, but another choice of orbitals often changes a share by 10 to 60% of itself, and typically moves a centre by 0.1 eV, or by 0.3 for an early metal's d and 0.7 for a metal's p."}, "notes": ["Our DFT code projects the states on free atoms' orbitals, made orthogonal by Löwdin's method, and our own script averages over energy, so counts and shares are approximate.", "A shell's centre is the mean energy of the middle 80% of its filled states, over all its element's atoms, and its marks are the means around their 10% and 90% points. Its count includes its share of the bonds, so a formally empty shell has one too.", "What a shell has below the lowest energy that is counted, as in the 2s bands of N, O and F, is left out, so its count can be short.", "Energies are from the valence-band top, and states are counted down to −12 eV. A shell may have gaps between its marks, so its centre is a mean and needn't be a level. Weight in a distant band can pull a mark far out, and the centre too.", "The shares of the highest filled and the lowest empty state are means over any states that are degenerate with them. Those within 0.3 eV can differ, since a flatter band nearby can outweigh that state.", "The rest of the states lies in shells that aren't named, such as most elements' outer s, or in no orbital, as between the atoms. Most metals' empty p shells aren't projected on, so their neighbours' counts and shares take in part of that weight.", "The d shell of Sc is wide enough to take in part of the neighbours' states, so its weight in the filled states can be too high.", "The remaining notes are on the crystal's structure and ground state.", "The gap of a halide in r²SCAN is typically 25 to 35% too narrow, by our tests."], "values": {"filled_shells": {"Sc 3d": {"electrons_per_atom": 1.0, "centre_eV": -1.91, "lower_mark_eV": -2.7, "upper_mark_eV": -0.9}, "F 2p": {"electrons_per_atom": 5.7, "centre_eV": -1.11, "lower_mark_eV": -2.2, "upper_mark_eV": -0.3}}, "shares_within_0.3_eV_of_the_valence_band_top_percent": {"F 2p": 99, "the rest": 1}, "shares_within_0.3_eV_of_the_conduction_band_bottom_percent": {"Sc 3d": 90, "F 2p": 7, "the rest": 2}, "shares_of_the_highest_filled_state_percent": {"F 2p": 99}, "shares_of_the_lowest_empty_state_percent": {"Sc 3d": 83, "F 2p": 5, "the rest": 12}}, "structure": {"cell": {"a": 6.59, "b": 9.185, "c": 7.523, "beta": 112.89}, "sites": [["Na", "4e", 0, 0.3483, 0.25], ["Li", "4e", 0, 0.6864, 0.25], ["Sc", "4a", 0, 0, 0], ["F", "4e", 0, 0.089, 0.25], ["F", "8f", 0.1231, 0.1899, 0.6278], ["F", "8f", 0.1869, 0.4401, 0.9273]], "relaxed_in": "r²SCAN", "starting_structure": "a calculated one from the Alexandria database"}, "ground_state": {"method": "r²SCAN", "program": "our DFT code", "energy_above_hull_meV_per_atom": 26, "magnetic_order": "none"}, "run_times": {"this_property": ["Our DFT code, r²SCAN single point with density of states (16 atoms, 100 k-points, 968-point k-mesh for the density of states): 30 s on 16 vCPUs (Intel Xeon)."]}}